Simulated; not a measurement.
{"formula": "AgScO2", "space_group": "P6_3/mmc", "property": "spin–orbit splittings at the band edges", "method": {"name": "r²SCAN with spin–orbit coupling", "program": "dft", "known_error": "In our tests on 11 semiconductors with no atom heavier than tellurium, r²SCAN's split-off energies were typically 5% under the measured ones (in Carrier and Wei, arXiv:cond-mat/0403409), while its gaps are usually too narrow, and its spin splittings have had only one test against measurement (Sakano et al., arXiv:1205.3005)."}, "notes": ["The bands, and so the gap, were made self-consistent with spin–orbit coupling, with no atom moved.", "The crystal has an inversion, which with time reversal keeps every level twofold, so no band's spins are split.", "The remaining notes are on the crystal's structure and ground state.", "r²SCAN puts Cu's and Ag's filled d levels too high, so such a compound's gap is typically 0.8 to 1.5 eV too narrow, and can close."], "values": {"r²SCAN_gap_without_the_coupling_eV": 2.56, "r²SCAN_gap_with_the_coupling_eV": 2.54, "valence_top_at": "M", "conduction_bottom_at": "Γ", "valence_spin_splitting_meV": 0, "valence_spin_splitting_coefficient_α_eV_Å": 0, "conduction_spin_splitting_meV": 0, "conduction_spin_splitting_coefficient_α_eV_Å": 0}, "measured": ["Measured on AgScO2 (R-3m): optical gap 3.8 eV (powder, diffuse reflectance)."], "structure": {"cell": {"a": 3.204, "c": 12.401}, "sites": [["Ag", "2c", "1/3", "2/3", 0.25], ["Sc", "2a", 0, 0, 0], ["O", "4f", "1/3", "2/3", 0.0826]], "relaxed_in": "r²SCAN", "starting_structure": "a calculated one from the Materials Project"}, "ground_state": {"method": "r²SCAN", "program": "dft", "energy_above_hull_meV_per_atom": 0, "magnetic_order": "none"}, "notes_on_the_results": {"notes": ["Without the coupling, neither edge is a threefold level that lies clear of the other bands, so no split-off energy is given."]}, "run_times": {"this_property": ["r²SCAN+SOC single point with band energies (8 atoms, 98 k-points, with a search for the band edges over many further k-points): 6 s on 16 vCPUs (AMD EPYC)."]}}